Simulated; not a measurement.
{"formula": "LiYF4", "space_group": "I4_1/a", "property": "the gap's shift by zero-point motion and by warming, and its slope", "method": {"name": "the gap with temperature, starting from the crystal as relaxed in r²SCAN", "program": "VASP 6.6.1; our DFT code; the learned potential PET-OMAD; the learned potential PET-MAD", "settings": {"functional": "r2SCAN"}, "run_in": "r²SCAN", "by_quantity": ["band gap: r²SCAN's gap plus its shift to 300 K, by r²SCAN's harmonic phonons, and in part a learned potential's expansion of a structure that it relaxed and DFT didn't", "slope of the gap with temperature, zero-point shift of the gap: r²SCAN's harmonic phonons, and in part a learned potential's expansion of a structure that it relaxed and DFT didn't"], "in_general": "Second-order perturbation theory (Allen, Heine and Cardona, non-adiabatic) shifts the ground state's band edges by PBEsol's or r²SCAN's harmonic phonons, corrected for long polar waves. Thermal expansion comes from a learned potential, which relaxes the crystal itself, and its effect from the ground state's method. Anharmonicity, spin–orbit coupling and excitons are omitted. PBE's zero-point shifts mostly lie within 25% of measured ones (Miglio and others, 2020), and slopes are usually too gentle. A run that names no functional takes r²SCAN where the tool allows that for the crystal, and otherwise PBEsol. In our tests on 15 crystals, r²SCAN's zero-point shifts were 40% over measured ones at the median. PBEsol's shifts are ABINIT's or Quantum ESPRESSO 7.5's, with our own pseudopotentials. r²SCAN's are VASP's, from displaced supercells. Our scripts join the sums and work out α, the expansion, supercells' force constants and, outside ABINIT, the longest waves."}, "caution": "Some of these results are doubtful; see the notes after them.", "values": {"zero-point_shift_of_the_gap_with_r²SCAN's_phonons_in_meV": -1185, "shift_of_the_gap_at_300_K_from_the_static_crystal's_with_r²SCAN's_phonons_in_meV": -1628, "change_of_the_gap_with_temperature_near_300_K_with_r²SCAN's_phonons_in_meV/K": -2.523, "change_of_the_gap_with_temperature_near_300_K_at_a_fixed_lattice_with_r²SCAN's_phonons_in_meV/K": -2.29, "zero-point_shift_of_the_gap_at_a_fixed_lattice_with_r²SCAN's_phonons_in_meV": -1112, "shift_of_the_gap_at_300_K_at_a_fixed_lattice_with_r²SCAN's_phonons_in_meV": -1520, "band_gap_at_300_K_with_r²SCAN's_phonons_in_eV": 7.3, "Fröhlich_coupling_α_of_the_more_strongly_coupled_carrier_with_r²SCAN's_phonons": 16.8}, "structure": {"origin_choice": 2, "cell": {"a": 5.158, "c": 10.728}, "sites": [["Li", "4a", 0, 0.25, 0.125], ["Y", "4b", 0, 0.25, 0.625], ["F", "16f", 0.1636, 0.0306, 0.7941]], "relaxed_in": "r²SCAN", "starting_structure": "a measured one from the Crystallography Open Database"}, "notes_on_the_results": {"notes": ["The gap with temperature, by the non-adiabatic theory of Allen, Heine and Cardona in VASP, with r²SCAN's electrons and harmonic phonons in the ground state's own cell. Between the ground state's band edges this calculation has a gap of 8.91 eV.", "At a fixed lattice, zero-point motion moves the valence edge (at the zone-boundary point k = (0, 0, 1)) by +752 meV and the conduction edge (at Γ) by −361, and so the gap by −1112. At 300 K these are +938, −581 and −1520 meV.", "For comparison, the long-range field of polar phonons alone would bind a hole by 975 meV (α = 17, with ⟨√m⟩² = 12 electron masses), and an electron by 224 meV (α = 3.9, with ⟨√m⟩² = 0.62 electron masses). That is Fröhlich's αħω, with ε∞ = 2.2, ε₀ = 7.6 and a mean polar phonon of 58 meV. The Born charges and ε∞ are by perturbation theory in our DFT code, with r²SCAN.", "The phonons' mean energy is 36 meV. The atoms' root mean square displacements along one axis at 0 and 300 K are, in pm: Li 8.2 and 11.2; F 6.3 and 10.9; Y 3.6 and 7.7.", "The thermal expansion is by the quasi-harmonic approximation to first order, in the learned potential PET-OMAD, on a structure that the potential relaxed and DFT didn't. Put on the ground state's own cell, it changes the volume by +1.25% at 0 K and +1.85% at 300 K, by which temperature it has changed a by +0.70% and c by +0.43%. In r²SCAN that moves the gap by −73 and −108 meV, with a slope of −0.233 meV/K near 300 K. A second learned potential, PET-MAD, gives its own expansion, likewise of a structure that it relaxed, by which the gap in r²SCAN moves by −74 and −108 meV, with a slope of −0.227 meV/K. Such potentials' expansions are typically 10 to 20% off measurement, and they often err on which axis expands more.", "In all, the gap lies −1185 meV from the static crystal's at 0 K, and −1628 meV at 300 K. Near 300 K it changes by −2.523 meV/K: −2.290 by vibrations and −0.233 by expansion. With r²SCAN's static gap of 8.92 eV, that leaves 7.30 eV at 300 K.", "The phonons were calculated in one supercell, of 96 atoms and with one wave vector for its electrons, and interpolated to a mesh of 14×14×14, with a correction for longer polar waves. Halving that mesh moves the shifts at 0 and 300 K by 22 and 13 meV, and the slope by 0.04 meV/K. Another valley lies close to the valence edge, and may shift differently. A hole couples so strongly that it may well trap itself, which this theory leaves out. The sum's broadening, of 20 meV, makes the polar phonons' part of the slope a tenth or two too steep. The valence edge's shift was taken 0.08 Å⁻¹ from it, at the nearest point that the sums' meshes hold, which makes it less sure."], "on_the_method": {"caveats": ["Another valley lies close to the valence edge, and may shift differently. A hole couples so strongly that it may well trap itself, which this theory leaves out.", "A second learned potential, PET-MAD, gives its own expansion, likewise of a structure that it relaxed, by which the gap in r²SCAN moves by −74 and −108 meV, with a slope of −0.227 meV/K. Such potentials' expansions are typically 10 to 20% off measurement, and they often err on which axis expands more."]}}, "run_times": {"this_calculation": ["Our DFT code, r²SCAN single point, 8 runs (12 atoms): from 2 s (75 k-points) to 4 s (245 k-points) on 4 vCPUs (AMD EPYC), summing to 24 s.", "Our DFT code, r²SCAN DFPT permittivity and Born charges with their ground state (12 atoms, 75 k-points): 15 s on 16 vCPUs (AMD EPYC).", "The learned potential PET-OMAD, relaxation, and quasi-harmonic phonons in supercells (12-atom unit cell): 99 s on 4 vCPUs (AMD EPYC).", "Our DFT code, r²SCAN single point with band energies, 12 runs (12 atoms, 75 k-points): from 3 s (bands at 25 k-points) to 3 s (bands at 15 k-points) on 4 vCPUs (AMD EPYC), summing to 36 s.", "The learned potential PET-MAD, relaxation, and quasi-harmonic phonons in supercells (12-atom unit cell): 2.1 min on 4 vCPUs (AMD EPYC)."]}}